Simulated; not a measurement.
{"formula": "K2SeBr6", "space_group": "P4/mnc", "property": "point defect", "of": {"defect": "Ca on K's site"}, "method": {"name": "r²SCAN+rVV10 supercell at one k-point, searched from several starting structures in PBEsol, corrected for its size, and set against HSE06's band edges", "program": "VASP 6.6.1, with our DFT code for the band edges and the permittivity, and pydefect 0.10.1 for the correction"}, "notes": ["Charges from +1 to −1 were calculated, in a supercell of 54 atoms whose images lie 10.1 Å apart. There, at one mean-value k-point, away from Γ, VASP relaxed eleven defect structures with PBEsol, and then, with r²SCAN+rVV10, the best at each charge that the defect held. A relaxation stops, often at its first step in the second functional, once it is predicted to gain under 4 meV more in the first or 8 meV in the second, and that gain is counted. One that runs out of steps may have up to 50 meV left. The size correction (after Kumagai and Oba) uses a static permittivity of 7.9 to 10.6 by axis.", "Only the nearest neighbours are listed, so longer bonds may be left out.", "The remaining notes are on the crystal's structure and ground state.", "The gap of a halide in r²SCAN+rVV10 is typically 25 to 35% too narrow, by our tests."], "caution": "Some of these results are doubtful; see the notes after them.", "values": {"stable_charges": null, "transition_levels": null, "formation_energy_with_fermi_level_at_valence_band_top_eV": null, "formation_energy_with_fermi_level_in_mid_gap_eV": null}, "structure": {"cell": {"a": 7.163, "c": 10.763}, "sites": [["K", "4d", 0, 0.5, 0.25], ["Se", "2a", 0, 0, 0], ["Br", "4e", 0, 0, 0.2403], ["Br", "8h", 0.2053, 0.2957, 0]], "relaxed_in": "r²SCAN+rVV10", "starting_structure": "a calculated one from the Materials Cloud three-dimensional crystals database, as copied in the data set Massive Atomic Diversity"}, "ground_state": {"method": "r²SCAN+rVV10", "program": "our DFT code", "energy_above_hull_meV_per_atom": 0, "magnetic_order": "none"}, "notes_on_the_results": {"notes": ["The band edges are HSE06's, by our DFT code, 2.5 eV apart. Aligned by the mean electrostatic potential, HSE06's valence-band top lies 0.24 eV below r²SCAN+rVV10's, and its conduction-band bottom 0.23 eV above r²SCAN+rVV10's, whose gap is 2.01 eV with the supercell's settings. Unless it is said below, a deep level stays put while those edges move, so its depth changes by that edge's shift.", "The defect's levels aren't settled, since at a charge of −1 the whole cell rearranged. Started from the same rearrangement, the perfect supercell gains nothing that matters in PBEsol, so the rearrangement is the defect's own, and reaches too far for this cell.", "The study goes on without counting those runs of the defect, so none of the numbers below is settled. That leaves no calculated state at a charge of −1, though one there may be stable. It may lie far lower, so any formation energy below may be far too high, and any charge beyond those that were calculated is a guess. As the Fermi level rises through the gap, the defect's charge goes from +1 to 0. (+1/0) lies 1.59 eV above the valence-band top and 0.88 eV below the conduction-band bottom: its electron traps itself on and around one Se (one with 6 Br neighbours). That comes from the closed shell's own orbital, counted from the band edge, which avoids the self-interaction that spreads such a carrier. This level moves with that edge, so HSE06's shift is no part of its depth. A missing state could only deepen the donor level.", "At a charge of +1, it has 8 Br at 3.05 to 3.18 Å, where K had 12 Br at 3.40 to 4.02 Å (of which 4 Br are now 4.66 to 4.91 Å away), and lies 1.1 Å off the site. At a charge of 0 the defect has the trapped electron. 41% of its orbital is on one Se, with 43% in all on two Br nearby. The Se's 6 bonds to Br, of 2.54 to 2.65 Å, change by between −0.01 and +0.38 Å. Of the atoms that hold it, two Br close from 5.18 to 4.51 Å.", "Formation energy, not settled: 1.02 eV with the Fermi level in mid-gap (−0.22 eV at the valence-band top and 1.38 eV at the conduction-band bottom), with chemical potentials, counted from the elements at 0 K, of −6.46 eV for Ca and −3.66 eV for K, in equilibrium with elemental Se, solid KBr from the Materials Project and solid KCaBr₃ from the Materials Project. By these energies the crystal can't form from Br₂ at 1000 K and 1 bar (−1.08 eV for Br), so the growth that needs the least of that gas is taken, whether or not it is the best. Where the energy is below zero, the defect would form until it had moved the Fermi level.", "At a charge of 0 the defect can capture a hole from the valence-band top, which frees 1.59 eV. Its luminescence isn't settled, since its levels aren't, so these numbers are only for information. The atoms then move, by 7.6 amu^½ Å in mass-weighted distance, and give 0.89 eV to phonons, so the emission peaks at 0.70 eV. Of that relaxation, 0.17 eV is the correction for the cell's size, mostly for the ions' polarisation beyond it. The motion and its forces are only those within the cell. By the forces that set off that motion, the phonons' mean energy is 13 meV, and so the Huang–Rhys factor is 68. That makes the band 0.25 eV wide at half its height in the cold, and 0.51 eV at 300 K. The two states' parabolas cross 0.14 eV up, which is the classical barrier to capture without light. Any error in HSE06's gap passes into these energies.", "At a charge of −1 at least one starting structure didn't settle, or rearranged the whole cell, and is left out.", "These further numbers aren't settled. A state at a charge of −1 isn't counted, since the whole cell rearranged. If it is counted, then by r²SCAN+rVV10's own states, at +1, 0 and −1, without the trapped one, (0/−1) lies 0.54 eV below the conduction-band bottom.", "Another form of this crystal is 2 meV per atom lower, so this one may be unstable to a distortion that this supercell can't hold."], "on_the_method": {"known_error": "Twenty donors' levels were 0.15 eV from measured ones on average, but the seven deeper than 0.1 eV were 0.4 off and the worst 1.4; formation energies were 0.5 eV off for Schottky and Frenkel pairs, nearly all in halides, and a like calculation of neutral oxygen vacancies was 0.8 eV off."}}, "run_times": {"this_property": ["Our DFT code, r²SCAN single point, 2 runs (18 atoms): 12 s (36 k-points) and 15 s (72 k-points) on 4 vCPUs (AMD EPYC).", "Our DFT code, r²SCAN single point with band energies (18 atoms, 36 k-points, bands at 30 k-points): 11 s on 16 vCPUs (AMD EPYC).", "Our DFT code, r²SCAN single point with band energies (18 atoms, 36 k-points, bands at 13 k-points): 17 s on 4 vCPUs (AMD EPYC).", "Our DFT code, HSE06 single point (18 atoms, 32 k-points): 50 s on 32 vCPUs (Intel Xeon).", "Our DFT code, r²SCAN single point with band energies (18 atoms, 32 k-points, bands at 4 k-points): 13 s on 4 vCPUs (Intel Xeon).", "Our DFT code, r²SCAN DFPT Γ-point phonons, permittivity and Born charges with their ground state (18 atoms, 36 k-points, further k-points of its own for the field's response): 88 s on 16 vCPUs (Intel Xeon).", "pydefect, finite-size charge corrections, 19 runs: 2 to 3 s each on 4 vCPUs (AMD EPYC), summing to 43 s.", "Its runs, timed or not, include those on the perfect crystal, and any on an element, but not those behind its hull of competing phases."]}}